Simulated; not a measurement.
{"formula": "Ba2AgZn2", "space_group": "C2/m", "property": "relaxed structure and formation energy", "method": {"name": "r²SCAN", "program": "dft", "known_error": "On alloys and other crystals with few anions or none in our tests, it missed measured formation enthalpies by 0.05 eV per atom and volumes by 1.5% on average. Its competing phases and elements may have used any of our builds. Put on one zero, their energies agreed within 0.13 meV per atom in nine of ten, but about one magnetic run in fifty ended in another state."}, "notes": ["The hull is built from a list of measured and predicted phases of these elements, in the same method. Most of those were relaxed by a learned potential and then loosely by DFT, which in a few left the potential's cell as it was.", "In our tests the cohesive energies of 22 transition metals missed by 0.4 eV per atom on average, and a compound carries its elements' errors in proportion.", "The states at the Fermi level are averaged over about 0.1 eV.", "A label such as Ba1 counts that element's sites, in the structure's order.", "The formation energy is relative to bcc Ba, fcc Ag and hcp Zn.", "Our list of phases has no other structure of this formula, so none was compared."], "values": {"formation_energy_eV_per_atom": -0.208, "energy_above_hull_meV_per_atom": 35, "cohesive_energy_eV_per_atom": 2.19, "band_gap_eV": 0.0, "states_at_fermi_level_per_eV_per_atom": 0.8, "unenhanced_sommerfeld_coefficient_mJ_per_K2_per_mol_of_atoms": 1.88, "density_g_per_cm3": 5.39, "volume_Å3_per_atom": 31.64, "magnetic_order": "none", "dimensions_of_bonding": 3, "is_polar": false, "nearest_neighbours_Å": {"Zn–Zn": 2.58, "Ag–Zn": 2.76, "Ba–Zn": 3.38}, "neighbours": {"Ba1": "6 Zn at 3.38 to 3.61 Å, 2 Ag at 3.47 Å and 6 Ba at 4.21 to 4.43 Å", "Ba2": "7 Zn at 3.49 to 3.76 Å, 4 Ag (3 at 3.50 and 1 at 3.55 Å) and 3 Ba (1 at 4.39 and 2 at 4.43 Å)", "Ag": "3 Zn (2 at 2.76 and 1 at 2.77 Å) and 6 Ba (2 at 3.47, 3 at 3.50 and 1 at 3.55 Å)", "Zn1": "1 Zn at 2.58 Å, 2 Ag at 2.76 Å and 6 Ba at 3.39 to 3.58 Å", "Zn2": "1 Zn at 2.75 Å, 1 Ag at 2.77 Å (Zn–Zn–Ag 120°) and 7 Ba at 3.38 to 3.76 Å"}, "lowest_mixture_of_other_formulas": [{"formula": "Ba2Zn3", "space_group": "Immm", "share_of_atoms": 0.429, "formation_energy_eV_per_atom": -0.215, "structure_is_from": "Alexandria"}, {"formula": "BaAg", "space_group": "Pnma", "share_of_atoms": 0.4, "formation_energy_eV_per_atom": -0.267, "structure_is_from": "the Materials Project"}, {"formula": "BaZn5", "space_group": "Cmcm", "share_of_atoms": 0.171, "formation_energy_eV_per_atom": -0.26, "structure_is_from": "the Materials Project"}], "energy_above_that_mixture_meV_per_atom": 35}, "structure": {"cell": {"a": 12.012, "b": 4.77, "c": 12.256, "beta": 115.71}, "sites": [["Ba", "4i", 0.0984, 0, 0.3897], ["Ba", "4i", 0.298, 0, 0.8567], ["Ag", "4i", 0.4277, 0, 0.1775], ["Zn", "4i", 0.0398, 0, 0.9176], ["Zn", "4i", 0.3985, 0, 0.3893]], "relaxed_in": "r²SCAN", "before_relaxation": {"source": "a calculated one from the Alexandria database", "space_group": "C2/m", "cell": {"a": 12.113, "b": 4.807, "c": 12.414, "beta": 116.46}, "sites": [["Ba", "4i", 0.0963, 0, 0.3909], ["Ba", "4i", 0.2994, 0, 0.855], ["Ag", "4i", 0.4249, 0, 0.1761], ["Zn", "4i", 0.0421, 0, 0.9175], ["Zn", "4i", 0.3929, 0, 0.3868]]}}, "notes_on_the_results": {"notes": ["DFT reaches this structure both by itself and after a learned potential has taken the relaxation's first steps. No distortion of lower symmetry was looked for, except any that an order of spins or orbitals brings, so the crystal may be unstable against one.", "The relaxed crystal is itself among the listed phases, one from Alexandria.", "No lower state came from starting with parallel or opposed spins. The first, coarse run had moments, which died in the relaxation."]}, "run_times": {"relaxation_and_ground_state": ["The learned potential PET-MAD, first guess at the structure, which DFT may not use (10 atoms): 11 s on 4 vCPUs (Intel Xeon).", "r²SCAN single point, 4 runs (10 atoms): from 15 s (120 k-points, light settings) to 57 s (36 k-points, spin-polarised) on 4 vCPUs (AMD EPYC), summing to 1.9 min.", "r²SCAN single point, 9 runs: from 9 s (10 atoms, 288 k-points) to 46 s (20 atoms, 64 k-points, spin-polarised, light settings) on 16 vCPUs (AMD EPYC), summing to 3.2 min.", "r²SCAN relaxation, 3 runs (10 atoms): from 10 s (64 k-points, 3 steps) to 49 s (135 k-points, spin-polarised, 9 steps) on 16 vCPUs (AMD EPYC), summing to 1.8 min.", "r²SCAN single point with band energies (10 atoms, 180 k-points, bands at 218 k-points): 22 s on 16 vCPUs (AMD EPYC).", "Together these used 94 vCPU-minutes."]}}